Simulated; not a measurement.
{"formula": "CoGa3", "space_group": "P4_2/mnm", "property": "Seebeck coefficient against doping and temperature", "of": {"carriers": "holes"}, "method": {"name": "Boltzmann equation at a constant relaxation time, on HSE06's bands with spin–orbit coupling, as our own script fitted them to its levels and r²SCAN's", "program": "The DFT code and BoltzTraP2 26.3.1", "known_error": "In our tests on five undoped semimetals at 300 K, it had the wrong sign in two, and missed the measured coefficients by 8 to 79 μV/K, while it gave another, Fe₂VAl, a false gap of about 1 eV. In later tests with the DFT code on ScAs and WSi₂, whose bands overlap by over 1 eV, it had the right signs, and missed their small coefficients by up to 7 μV/K. Our only test on a doped crystal whose bands overlap by over 0.1 eV in r²SCAN was Cu₃SbSe₄, which is really a semiconductor, and there it missed measured coefficients by up to 370 μV/K."}, "notes": ["BoltzTraP2 interpolated the bands from 644 k-points that symmetry leaves distinct, and misses further points near the edges by about 7 meV.", "Each mass is that of one parabolic band with as many holes and the same conductivity or Seebeck coefficient. Those are of the holes alone, and count the undoped crystal's own among them.", "The values without an axis are for grains of all orientations side by side.", "While one sign of carrier conducts, the coefficient depends on how the relaxation time changes with energy, and not on its length. The second set of values has scattering in proportion to the density of states, which in doped crystals missed measurements by more, nearly always falling short, and sometimes had the wrong sign. Among undoped semimetals it had the measured sign in CoSi, NbP, NbAs, TaAs and ScAs, but on r²SCAN's bands not in Fe₂VAl.", "Doping only moves the Fermi level in the static crystal's bands, which is crude at 10²¹ per cm³. Phonon drag and polarons are left out, and whether the crystal can be so doped or so heated isn't calculated."], "caution": "Some of these results are doubtful; see the notes after them.", "values": {"seebeck_coefficient_microvolt_per_K": null}, "structure": {"cell": {"a": 6.179, "c": 6.404}, "sites": [["Co", "4f", 0.1561, 0.1561, 0], ["Ga", "4c", 0, 0.5, 0], ["Ga", "8j", 0.3481, 0.3481, 0.2578]], "relaxed_in": "r²SCAN", "starting_structure": "a measured one from the Crystallography Open Database"}, "ground_state": {"method": "r²SCAN", "program": "dft", "energy_above_hull_meV_per_atom": 0, "magnetic_order": "none"}, "notes_on_the_results": {"notes": ["The fit to HSE06's levels misses by more than our check allows. So the figures are only a guide, and aren't counted as this crystal's values.", "The bands are r²SCAN's, corrected by a fit to HSE06's own levels at 60 k-points. Near the edges the fit misses a point that is left out of it by about 37 meV, on average.", "The bands have an overlap of 0.83 eV, against an overlap of 0.65 eV in r²SCAN with spin–orbit coupling. A narrow gap or an overlap can change much with the method, and these results with it.", "Within 0.3 eV of their top, the valence bands have maxima at a point near k = (0.38, 0.37, 0.5) (4 valleys), at A (one valley, 0.06 eV lower) and at a point near k = (0.02, 0.02, 0.3) (2 valleys, 0.23 eV lower). Here k is in the reciprocal axes of the conventional cell. Near the conduction band's bottom the fit misses one of HSE06's own levels by 93 meV. Valleys with a barrier of under 15 meV between them count as one.", "If the real crystal has a gap, even HSE06 may leave it too narrow or closed, since the structure was relaxed without one, which can move the bonds that set it.", "The undoped crystal's own electrons and holes change the coefficient by 10 μV/K or more up to 10²¹ per cm³ at 300 K, up to 10²¹ at 600 K and up to 10²¹ at 900 K, and the second set's often at heavier doping and lower temperature too. Those values, of which some even have their sign reversed, hang on the overlap, and on giving electrons and holes the same relaxation time.", "The undoped values hang on the overlap, and the coefficient above all on the assumption that electrons and holes have the same relaxation time.", "No doping that was calculated gives the coefficient the carriers' own sign, so they have no power factor."]}, "run_times": {"this_property": ["r²SCAN+SOC single point with band energies, 16 runs (16 atoms, 200 k-points): from 25 s (bands at 8 k-points) to 69 s (bands at 64 k-points) on 16 vCPUs (AMD EPYC), summing to 13 min.", "Gaussian-process model of a hybrid's correction to the bands, 5 runs: 2 to 3 s each on 4 vCPUs, summing to 11 s.", "HSE06+SOC single point with band energies, 9 runs (16 atoms, 3×3×3 k-mesh, bands at 6 k-points, light settings): 4.6 to 6.0 min each on 32 vCPUs (AMD EPYC), summing to 49 min.", "BoltzTraP2, band interpolation and Boltzmann transport (16 atoms, 16 bands, 644 irreducible k-points): 13 s on 4 vCPUs (AMD EPYC).", "BoltzTraP2, band interpolation and search for valleys (16 atoms, 16 bands, 644 irreducible k-points): 12 s on 4 vCPUs (AMD EPYC).", "Together these used 29 vCPU-hours."]}}